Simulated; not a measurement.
{"film": "amorphous In–Ga–Zn oxide (In:Ga:Zn = 2:1:2)", "defect": "an added O₂ molecule", "series": "O₂ molecules in amorphous In–Ga–Zn oxide (In:Ga:Zn = 2:1:2), from site to site", "method": "Plane-wave PAW DFT in our DFT code, at the one k-point (¼, ¼, ¼) and at the film's own fixed lattice. r²SCAN found the structures, with the middle of a smooth cutoff at 330 eV in the searches and then at 540 eV. HSE06, DD-PBE0 and HISS are single points at those structures, at 510 eV. DD-PBE0 has 1/ε∞ = 0.265 of exact exchange, by the film's calculated ε∞, and HISS is a double range-separated hybrid. An even number of electrons was relaxed without spin, and then tested for a lower magnetic state in r²SCAN, but not in the hybrids. \"HSE06, relaxed\" is no single point, but has each structure converged again in HSE06. At each charge DFT relaxed starting structures about the site. Where a first round of those gave a form of the wanted sort, with an even number of electrons, a learned potential proposed more. The lowest form of that sort was taken, which needn't be the lowest in the cell. Where hops were searched, it then settled, step by step, into any lower minimum that it reaches with its charge kept, either over less than 0.2 eV or, if that minimum is no hop away, by a way no higher than its lowest hop. The film wasn't annealed about it. The two added O stay bonded: as a molecule at 0, a superoxide at −1 and a peroxide at −2. Unlike other even forms, the molecule was relaxed with spin, as a triplet, and has to keep at least 1.4 of its spin of 2 on its own atoms. Two separate added O may lie lower, and so may the charge −4, as two oxide ions. The first starts lay within about 3.5 Å of the chosen O, and were followed wherever they relaxed to. No dispersion correction was added, which would lower a molecule's energy in the film. Its turning and rattling are treated as harmonic vibrations, which is crude in a wide void. A formation energy has the Fermi level at the same method's conduction edge, counts O from ½O₂ at rest, and has Kumagai and Oba's correction for a charge's images. A level (q/q′) is the Fermi level at which those charges' lowest forms tie. Unless they say otherwise, levels are counted from the same method's conduction edge in the perfect cell, with its atoms at rest, so a positive one is in the band. The valence edge is that cell's highest filled level, and a level under it means that the holes would rather be in the band. Two charges' forms may lie at different places, and what is calculated from both then includes the energy of that move. The edges are from a 2×2×2 mesh through Γ. Electrons that spread over more than a quarter of the atoms are the band's, and give no value. Atoms' charges and spins, lengths and harmonic wavenumbers are r²SCAN's, the last with all but the defect's own atoms held. A free energy adds the ideal gases, those atoms' modes and an O₂'s spin states, less the chosen O's three modes for each O of the film that those atoms include or replace, and no other change in the film's vibrations or edges. To see whether the glass itself had relaxed, each of r²SCAN's forms was undone and relaxed, which can miss a gain. A form one hop away wasn't, and may include one. It's the end of a hop that was recorded, and others may end lower. In, Ga and Zn count as bonded to O, F or N within 2.65, 2.35 and 2.5 Å, and to Cl within 0.35 more. Two anions are bonded within 2.1 Å, or 2.3 with Cl. A metal's count of O leaves out an added O₂. Its bond to O is broken or made if it passes that length by 0.15 Å on both sides. Coordinates are in Å from the middle of the defect's anions, or from the O that has most of a lone hole, as are a form's distances to the chosen site and to other forms. The film's change leaves out any atom that is added or taken out, with its bonds.", "film's_making": "The film is modelled by 7 cubic, periodic and stoichiometric cells of 161 atoms, with no surface and no hydrogen of their own. A learned potential cooled each from a melt, at 10 K/ps from 1,900 to 700 K, at no pressure. 1 more of this film's cells was dropped for beginning to crystallise. r²SCAN relaxed the cells to zero pressure, though a cube keeps a shear stress of about 1 GPa, and aged them: it put a vacancy (neutral, and +2) or a proton at each O, or a hydride beside each metal atom, relaxed, undid that and relaxed again, and kept any form that was over 0.04 eV lower with no O–O or metal–metal bond. A wider search can still find lower ones. A sputtered or ALD film isn't made so, and its structure may differ.", "known_errors": "At 30 sites of ten such defects in three compositions, r²SCAN's search was repeated with up to twice the starts and other random shakes. Of their 55 forms, 51 kept their energy within 0.05 eV. The other four differed by 0.3 to 0.5 eV (20 to 35% of r²SCAN's mean gap), two each way, so a search can miss a lower form. In cells four times as large, relaxed again in r²SCAN at the lower cutoff and with no new search, 55 formation energies moved by 0.13 eV, and 39 levels by 0.12 (root mean squares; both about 9% of that gap). Those of charged added O, of two holes and of two trapped electrons moved by up to 0.5. At the same structures, 16 r²SCAN levels differed in VASP by 0.04 eV, and 47 formation energies by 0.08 (root mean squares; 3 and 6% of that gap). From each method's conduction edge, 27 two-electron levels of added O, and of N, F or Cl in an O's place, lay on average 0.60 eV higher in r²SCAN than in the RPA with G₀W₀'s edge, and 0.42 higher in HSE06 (20 and 14% of G₀W₀'s gap). DD-PBE0's and HISS's differed from the RPA's by 2 and 4% of it (root mean squares).", "lab_check": "No energy or level of this defect in an amorphous film was compared with a measurement, so those and their trends with composition are unchecked. We found no sound measured energy of a peroxide of In, Ga or Zn. In crystals, the enthalpies of making Li₂O₂, SrO₂ and BaO₂ from their metals' oxides and O₂ were compared with measured ones, at 298 K and with r²SCAN's harmonic modes. HSE06's were too high by 0.29 eV for each added O (a root mean square; 49% of their size), which misses our bar of 0.2 eV, DD-PBE0's by 49%, HISS's by 41% and r²SCAN's by 27%. HSE06's changes between metals were off by 17% of the measured changes, within our bar of 50%. HSE06's gap of amorphous InGaZnO₄ is 21% under measured ones, and DD-PBE0's and HISS's are 8 to 9% over.", "cell": {"atoms": "In28 Ga14 Zn28 O91", "side_Å": 12.72, "film's_density_g/cm³": 6.03}, "site": "cell 4, site 116, an O that was chosen beside its cell's widest void, though its defect then led to a lower form of the cell", "cell's_gap_eV": {"r²SCAN": 1.14, "HSE06": 2.25, "DD-PBE0": 3.09, "HISS": 3.18, "HSE06, relaxed": 2.31}, "calculated_static_permittivity_in_the_correction": 13.2, "charges": [{"charge": "0", "starting_structures": "29, of which 1 shared their charge with a band, or had another spin on the molecule", "it_is": "a triplet O₂ molecule", "bonds": ["O–O at 1.212 Å"], "its_anions": [{"atom": "O", "its_metals_(and_how_many_O_each_has)": "none", "Bader_charge_e": -0.06, "spin": 0.93}, {"atom": "O", "its_metals_(and_how_many_O_each_has)": "none", "Bader_charge_e": -0.07, "spin": 0.89}], "from_the_chosen_site_Å": 2.29, "film's_change": {"furthest_move": "O by 1.04 Å", "move_over_0.5_Å": "9 O, 6 Zn and 1 In", "bonds_broken": "1 In–O and 6 Zn–O", "bonds_made": "1 In–O and 8 Zn–O"}, "atoms_within_3.5_Å_xyz": "O -0.35 -0.14 -0.48; O 0.35 0.14 0.48; O 1.61 0.81 -1.85; O -2.53 0.30 0.80; O 1.24 -2.40 -0.21; Ga 0.01 1.50 -2.41; Zn 0.37 -2.46 1.49; In -1.54 0.59 2.57; O -1.11 2.53 -1.38; O -0.81 -1.40 2.70; Zn 2.46 1.94 -0.48; O 0.35 1.42 2.83; O -1.85 -2.28 -1.41; Zn 0.06 -2.80 -1.68; O 2.90 -0.95 1.57; O 1.13 3.25 0.37", "its_own_atoms'_wavenumbers_cm⁻¹": [1524, 238, 206, 178, 153, 102], "formation_energy_eV": {"r²SCAN": 0.82, "HSE06": 1.3, "DD-PBE0": 1.29, "HISS": 1.23, "HSE06, relaxed": 1.3}, "to_add_for_a_free_energy_eV": {"against": "0.2 bar of O₂", "100 °C": 0.65}}, {"charge": "−1", "starting_structures": "16, of which 3 shared their charge with a band, or had another spin on the molecule", "it_is": "a superoxide ion", "bonds": ["O–O at 1.331 Å"], "its_anions": [{"atom": "O", "its_metals_(and_how_many_O_each_has)": "Ga at 2.12 Å (4 O)", "Bader_charge_e": -0.36, "spin": 0.51}, {"atom": "O", "its_metals_(and_how_many_O_each_has)": "Zn at 2.06 Å (4 O), Zn at 2.37 Å (4 O)", "Bader_charge_e": -0.43, "spin": 0.39}], "from_the_chosen_site_Å": 1.94, "film's_change": {"furthest_move": "O by 0.58 Å", "move_over_0.5_Å": "2 O"}, "atoms_within_3.5_Å_xyz": "O -0.39 -0.20 -0.50; O 0.39 0.20 0.50; Zn 0.51 -1.53 1.61; Ga -0.17 1.16 -2.12; O 1.60 0.72 -1.80; O -2.47 0.21 0.99; Zn 2.11 1.69 -0.16; O 1.07 -2.60 0.13; O -1.31 2.34 -1.25; Zn -0.09 -2.96 -1.36; O -0.97 -1.45 2.84; O 0.97 3.13 0.64; In -1.69 0.58 2.83; O 0.24 1.39 3.08; O 2.62 -1.13 1.86; O -2.01 -2.47 -1.30", "its_own_atoms'_wavenumbers_cm⁻¹": [1144, 447, 328, 276, 220, 157], "highest_filled_Kohn–Sham_level,_where_it's_over_the_valence_edge_and_lies_at_the_defect,_from_the_conduction_edge_eV": {"r²SCAN": -0.58, "HSE06": -1.78, "DD-PBE0": -2.64, "HISS": -2.81, "HSE06, relaxed": -1.69}, "formation_energy_eV": {"r²SCAN": 0.7, "HSE06": 0.92, "DD-PBE0": 0.54, "HISS": 0.35, "HSE06, relaxed": 0.87}, "of_which_the_images'_correction_in_r²SCAN_eV": 0.09, "to_add_for_a_free_energy_eV": {"against": "0.2 bar of O₂", "100 °C": 0.72}}, {"charge": "−2", "starting_structures": "41", "it_is": "a peroxide ion", "bonds": ["O–O at 1.472 Å"], "its_anions": [{"atom": "O", "its_metals_(and_how_many_O_each_has)": "Zn at 2.04 Å (3 O), Ga at 2.09 Å (4 O), Ga at 2.22 Å (4 O)", "Bader_charge_e": -0.76}, {"atom": "O", "its_metals_(and_how_many_O_each_has)": "Zn at 1.95 Å (3 O), Zn at 2.06 Å (4 O)", "Bader_charge_e": -0.67}], "from_the_chosen_site_Å": 3.09, "film's_change": {"furthest_move": "O by 2.22 Å", "move_over_0.5_Å": "6 O", "bonds_broken": "1 Ga–O and 3 Zn–O", "bonds_made": "1 In–O and 1 Zn–O"}, "atoms_within_3.5_Å_xyz": "O -0.26 -0.68 0.10; O 0.26 0.68 -0.10; Zn 2.26 0.33 0.29; Zn -0.40 1.76 -1.58; Ga 0.48 -2.07 -1.27; Ga 0.21 -1.42 2.14; Zn -2.11 -1.55 0.13; O 2.17 -1.17 -1.14; O 1.75 -0.53 2.02; O -1.40 -2.45 -1.36; O -2.12 1.72 1.63; O -1.29 0.62 -2.89; O -1.11 -2.62 1.61; O 2.45 2.26 0.01; Zn -0.83 1.46 2.99", "its_own_atoms'_wavenumbers_cm⁻¹": [880, 510, 401, 344, 278, 235], "formation_energy_eV": {"r²SCAN": -0.06, "HSE06": -0.1, "DD-PBE0": -0.87, "HISS": -1.29, "HSE06, relaxed": -0.2}, "of_which_the_images'_correction_in_r²SCAN_eV": 0.43, "to_add_for_a_free_energy_eV": {"against": "0.2 bar of O₂"}}], "between_the_charges'_forms_in_r²SCAN_Å": {"0 and −1": 0.4, "0 and −2": 2.7, "−1 and −2": 2.8}, "levels_from_the_conduction_edge_eV": {"(0/−2)": {"r²SCAN": -0.44, "HSE06": -0.7, "DD-PBE0": -1.08, "HISS": -1.26, "HSE06, relaxed": -0.75}, "(0/−1)": {"r²SCAN": -0.12, "HSE06": -0.38, "DD-PBE0": -0.75, "HISS": -0.87, "HSE06, relaxed": -0.43}, "(−1/−2)": {"r²SCAN": -0.76, "HSE06": -1.03, "DD-PBE0": -1.4, "HISS": -1.64, "HSE06, relaxed": -1.07}}, "correlation_energy_U,_the_second_electron's_level_less_the_first's_eV": {"r²SCAN": -0.64, "HSE06": -0.64, "DD-PBE0": -0.65, "HISS": -0.77, "HSE06, relaxed": -0.64}, "stablest_of_these_charges_at_the_conduction_edge,_before_any_hop": {"r²SCAN": "−2", "HSE06": "−2", "DD-PBE0": "−2", "HISS": "−2", "HSE06, relaxed": "−2"}, "those_methods_agree_on_it": true, "notes": ["Adding this defect and undoing it lowered the cell by 0.08 eV in r²SCAN, so the search began again from the lower cell, in which the chosen O may have moved, and all values are counted from that.", "At charge 0, a lower form was kept from the search before that. Its film's change may include the difference between the two cells.", "At charge −2, a lower form was kept from the search before that. Its film's change may include the difference between the two cells.", "At charge 0, the film doesn't go back once the defect is undone, but in r²SCAN stays 0.08 eV over where it began."], "note_on_the_runs": "A run of rough relaxations has up to four, with the time of all and the steps of the longest.", "run_times": ["rough r²SCAN relaxations of a search, in our DFT code, 15 runs (161 to 163 atoms): 46 to 1,852 s each on 8 vCPUs (AMD EPYC, Intel Xeon).", "rough r²SCAN relaxations of a search, in our DFT code, 57 runs (161 to 163 atoms): 73 to 2,880 s each on 4 vCPUs (AMD EPYC, Intel Xeon).", "relaxations with a learned potential, and not DFT, 4 runs (163 atoms): 6 to 7 s each on one shared H100.", "r²SCAN relaxation and single point, in our DFT code, 5 runs (161 to 163 atoms): 179 to 462 s each on 8 vCPUs (AMD EPYC, Intel Xeon).", "r²SCAN relaxation and single point, in our DFT code (163 atoms): 570 s on 16 vCPUs (AMD EPYC).", "single points in HSE06, DD-PBE0, HISS, with the search for lower states, in our DFT code, 4 runs (161 to 163 atoms): 38 to 263 s each on one H100.", "HSE06 relaxation and single point, in our DFT code, 4 runs (161 to 163 atoms): 21 to 90 s each on one H100.", "r²SCAN force constants by finite differences, in our DFT code, 4 runs (161 to 163 atoms): 253 to 1,494 s each on 8 vCPUs (AMD EPYC, Intel Xeon).", "the molecule O₂ in each method, in our DFT code (2 atoms): 48 s on one H200.", "single points in r²SCAN, HSE06, DD-PBE0, HISS, with the search for lower states, in our DFT code (161 atoms): 118 s on one H100.", "single points in HSE06, with the search for lower states, in our DFT code (161 atoms): 38 s on one H100.", "r²SCAN relaxation and single point, in our DFT code (161 atoms): 18 s on one H200."]}